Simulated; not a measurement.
{"formula": "ScTe3", "space_group": "Cmcm", "property": "optical response and colour of a metal", "method": {"name": "r²SCAN+rVV10", "program": "dft", "known_error": "In our tests on 21 metals, its reflectance near 633 nm missed the measured one by 4 percentage points in the median, but by 19 to 28 in copper, TiN and AuAl₂, and in an earlier test by 38 in VN."}, "notes": ["The spectrum is that of independent particles, without local fields or spin–orbit coupling. The free electrons' damping isn't calculated, but taken as 0.1 eV. The transitions between bands are smeared by 0.1 eV, and their lifetimes, which would smooth peaks and dips, are left out.", "Local fields would change ε most for light polarised perpendicular to its layers.", "The lowest plasmon is taken as the first energy at which ε₁ rises through zero with an ε₂ under 2, or under 5 if that zero is sharp. The strongest peak of energy loss can lie far higher. Over 8 eV ε₁ often grazes zero, so the plasmon can be many eV wide, and another zero could have counted. Its energy hasn't been tested against measurement."], "values": {"unscreened_plasma_energy_of_free_electrons_eV": 6.12, "least_unscreened_plasma_energy_over_polarisations_eV": 0.63, "polarisation_of_plasmon_and_onset": "along c", "lowest_plasmon_eV": 16.75, "interband_onset_eV": null, "reflectance_percent": {"450 nm": 50, "550 nm": 51, "633 nm": 52, "650 nm": 52}, "permittivity_at_633_nm": {"ε1": -0.66, "ε2": 11}, "dip_in_reflectance": {"wavelength_nm": 400, "reflectance_percent": 47}, "interband_ε2": {"0.5 eV": 21, "0.75 eV": 31, "1 eV": 20, "1.25 eV": 8.8, "1.5 eV": 6.4, "2 eV": 10, "3 eV": 12, "5 eV": 4.9}, "plasmonic_quality_−ε1/ε2_at_633_nm": 0.06, "colour_CIELAB": {"L*": 76, "a*": 1, "b*": 1, "C*": 2}, "sunlight_absorbed_by_an_opaque_piece_percent": 41, "daylight_through_a_10_nm_film_percent": 32, "width_of_hyperbolic_range_eV": 1.35, "absorption_of_a_small_sphere_in_water_um2_per_um3": {"400 to 700 nm": 15, "700 to 1350 nm": 3.3}, "mean_interband_ε2_from_800_to_2500_nm": 18}, "structure": {"cell": {"a": 4.174, "b": 24.831, "c": 4.322}, "sites": [["Sc", "4c", 0, 0.1715, 0.25], ["Te", "4c", 0, 0.2925, 0.25], ["Te", "4c", 0, 0.5753, 0.25], ["Te", "4c", 0, 0.9247, 0.25]], "relaxed_in": "r²SCAN+rVV10", "starting_structure": "a guess, made by putting other elements into another crystal's structure, and relaxing or resizing it with learned potentials"}, "ground_state": {"method": "r²SCAN+rVV10", "program": "dft", "energy_above_hull_meV_per_atom": 89, "magnetic_order": "none"}, "notes_on_the_results": {"notes": ["A reflectance is a flat surface's at normal incidence, and the colour is that of its mirror reflection in daylight. They and ε are means over polarisations. The film is free-standing, and the sunlight is AM1.5G. The sphere is far smaller than the wavelength, and a value for a range is a mean over photon energy. The dip is the lowest clear local minimum from 390 to 750 nm, and its place is only rough.", "The crystal is so anisotropic that the film is calculated from the whole tensor of ε, and not from its mean. The film's value is the daylight that passes through flat grains which are much wider than the wavelength, averaged over all their orientations, for unpolarised light that falls face on. A single crystal 10 nm thick would pass 26 to 39%, depending on its orientation. A film whose grains are far smaller than its thickness would pass 33%, by Bruggeman's effective medium. We haven't tested either model of the grains against a measured film, and grains of a size between them can give a value outside both.", "The free electrons' plasma energy is 6.12 eV (7.3 along a, 0.6 along b and 7.7 along c). The plasmon is given for light polarised along c, where the crystal conducts best. That polarisation's ε₁ first rises through zero at 5.96 eV, but with an ε₂ of 3.5 that is too damped to count as a plasmon. With such a loss a zero counts only if its width is under a fifth of its energy, and this one's width is 1.25 eV. The lowest zero that is sharp, or has little loss, is the plasmon at 16.75 eV.", "Up to 8 eV, the mean ε₂ of the transitions between bands has local peaks of 32 at 0.8 eV and 13 at 3.3 eV. For light polarised along c, the ε₂ of the transitions between bands is already over 1 at 0.3 eV, the lowest energy that is looked at, so no onset is given. A clear window, in which it stays under 1 just above the plasmon, is looked for only where the plasmon lies under 5 eV.", "At 633 nm, by axis, ε is −6.8 + 14i along a, 13 + 3.9i along b and −8.0 + 15i along c. Depending on the polarisation, it reflects 60% along a, 33% along b and 62% along c, a contrast of 29 points.", "The absorption of a small sphere of it in water has no strong, clear peak between 0.5 and 5 eV, but rises to 96 μm² per μm³ by 5 eV. The sphere's plasmon needs ε₁ near −3.5 and a small ε₂.", "From 0.3 eV, the lowest energy that is looked at, to 1.65 eV the crystal is hyperbolic: ε₁ is negative for one polarisation and positive for another, and in both larger in size than ε₂. The loss matters least at 0.41 eV, where ε is −259 + 91i along a, 9.3 + 2.5i along b and −289 + 114i along c. Its upper end is set by the negative ε₁, and just beyond it ε is −12 + 13i along c."]}, "run_times": {"this_property": ["r²SCAN+rVV10 single point with independent-particle optics (8 atoms, 384 k-points, 72 empty bands): 33 min on 4 vCPUs (AMD EPYC)."]}}